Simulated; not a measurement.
{"formula": "Ni3Pd", "space_group": "P6_3/mmc", "property": "band gap", "method": {"name": "HSE06, without phonons or spin–orbit coupling", "program": "dft", "known_error": "In our tests HSE06 closed several narrow gaps, of up to 0.3 eV, and an optical one of 0.75 eV. A zero can also be false where the real crystal has a lower symmetry."}, "notes": ["The remaining notes are on the crystal's structure and ground state.", "r²SCAN can give a metal moments that are too large, or that the real one lacks, and can choose the wrong order."], "structure": {"cell": {"a": 5.077, "c": 4.218}, "sites": [["Ni", "6h", 0.8379, 0.6758, 0.25], ["Pd", "2c", "1/3", "2/3", 0.25]], "relaxed_in": "r²SCAN", "starting_structure": "a calculated one from the Open Quantum Materials Database"}, "values": {"band_gap_eV": 0.0}, "ground_state": {"method": "r²SCAN", "program": "dft", "energy_above_hull_meV_per_atom": 80, "band_gap_eV": 0.0, "magnetic_order": "ferromagnetic"}, "notes_on_the_results": {"notes": ["Neither spin has a gap at the Fermi level in HSE06.", "The remaining notes are on the crystal's structure and ground state.", "Another structure of this formula, one built by analogy with a form of Ni₃Pt, in space group Pm-3m, lies 36 meV per atom below the crystal."]}, "run_times": {"this_property": ["HSE06 single point with band energies (8 atoms, 189 k-points, bands at 13 k-points, spin-polarised): 63 s on 16 vCPUs (AMD EPYC).", "HSE06 single point (8 atoms, 189 k-points, spin-polarised): 26 s on 16 vCPUs (AMD EPYC).", "Together these used 24 vCPU-minutes."]}}